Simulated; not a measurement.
{"material": "amorphous SiO₂/largely crystalline HfO₂ with an oxide layer of 50% Ba and 50% Ca", "family": "dipole layers between amorphous silica and largely crystalline hafnia", "design": {"dopant": "Ca", "codopant": "Ba", "share": 50}, "added_cations_1e14_per_cm2": {"Ba": 3.63, "Ca": 3.63}, "method": "Learned potentials made this structure. NEP89 quenched the two films, and PET-MAD relaxed them, and then, with every mass set to 25 u, melted the middle of the stack at 5000 K, held it at 3200 K for 4.5 ps, cooled it to 1400 K in 9 ps and then to 100 K, and relaxed it. r²SCAN at 500 eV (PAW, Γ point, dipole correction) then relaxed it for up to 12 steps, towards 0.12 eV/Å. Atoms tagged 0 stayed where the potentials put them, and those tagged 2 moved as one body. The undoped stacks' and crystalline oxides' values were calculated beforehand in the DFT code, with the same PAW files. A threshold shift is the vacuum step of a blank, which is the same stack with a layer of HfO₂, less this stack's.", "check_against_measurements": "This method missed its check: for six elements, differences between mean shifts were 0.32 V off, where 0.25 was allowed and predicting no change gives 0.44. That supports a large change's direction, and not its size. The other quantities are unchecked. No measured shift was compared for Ba. No measured shift was compared for Ca.", "limits": "There is no silicon channel, gate metal or fixed charge, and the layer was put at the interface by hand. The potentials have no explicit long-range electrostatics. PET-MAD's energies favour large dipoles more than r²SCAN's do, so it probably exaggerates differences between layers. The slab's free faces can set its gap. The melt's height is fixed by an assumed volume for each oxide, which the added thickness mostly repeats.", "note": "This is one small glass. Its step scatters from glass to glass by 0.6 to 1.2 V, depending on the layer, so only the mean of many is a prediction. A state's shares are as the DFT code divides it among the atoms, and another division would give other shares.", "zero_of_the_shifts": "The blank only adds HfO₂ to HfO₂, which should shift nothing, yet its vacuum step lies 0.26 ± 0.05 V from that of the stack with no layer, for an unknown cause. So the zero of these shifts is unsure by about that much, and those from the blank were mostly more negative than the measured ones.", "threshold_shift_of_all_cells_V": {"mean": -1.093, "standard_error": 0.077, "cells": 128, "mean_from_the_stack_with_no_layer": -0.828}, "r2SCAN": {"vacuum_step_hafnia_less_silica_eV": -1.061, "slab_gap_eV": 3.728, "highest_filled_state_shares": {"O": 0.89, "Si": 0.0, "Hf": 0.0, "Ca": 0.03, "Ba": 0.07}, "lowest_empty_state_shares": {"O": 0.39, "Si": 0.0, "Hf": 0.61, "Ca": 0.0, "Ba": 0.0}, "threshold_shift_V": -0.761, "largest_force_left_eV_per_angstrom": 0.111, "dopants": {"Ba": {"effective_coordination_number": 4.88, "oxygen_bond_angstrom": 2.731, "share_of_its_oxygens_on_Si": 0.78, "share_of_its_oxygens_on_Hf": 0.22}, "Ca": {"effective_coordination_number": 5.1, "oxygen_bond_angstrom": 2.36, "share_of_its_oxygens_on_Si": 0.68, "share_of_its_oxygens_on_Hf": 0.42}}, "Si_O_Si_bridges": 40, "oxygens_on_one_Si": 16, "O_O_bonds": 0}, "structure_from_the_learned_potentials": {"cell_angstrom": [10.5, 10.5, 29.0], "elements": "O O Si O O O O O O Si Si Si Si O O Si O Si O O O Si Si O O Si O O Si O O O O Si O Si Si O O Si O O O O O O O O Si O O O Si O O O O Si Si Si Si O Si Si O O O O O Si O O Hf O O Hf O Hf Hf O O O Hf Hf O O Hf O Hf O Hf O O O Hf O Hf O O O O O Hf O O O O O O O O O O O O O O O O Hf O O Hf Hf O O O Hf O O Hf Hf O O O Hf O O Hf Hf O Hf Hf Hf Ca O O Ca Ba O Ca Ba O Ba O O Ba O Ca O", "tags": "1100100101001000111011101110101010011110011010010110010101100001001110102121212121212111222222121111122122221112111121111112112222112222122121221111111111111111", "positions_angstrom": [[0.139, 7.579, 12.057], [4.156, 8.853, 9.826], [0.344, 5.976, 6.146], [9.718, 9.804, 5.335], [3.256, 4.408, 9.836], [4.152, 6.838, 7.833], [7.251, 0.693, 5.219], [6.651, 1.62, 12.242], [0.529, 8.757, 7.454], [8.661, 9.941, 10.504], [0.458, 9.596, 8.826], [3.5, 6.407, 6.406], [4.928, 6.825, 15.064], [6.832, 5.11, 6.696], [0.654, 3.058, 7.878], [5.507, 4.121, 6.565], [7.246, 10.324, 9.722], [9.05, 8.939, 15.138], [7.3, 3.906, 10.839], [6.113, 8.684, 7.839], [2.983, 2.061, 8.646], [4.086, 3.192, 9.22], [7.328, 5.546, 10.579], [4.323, 5.068, 5.949], [3.086, 8.261, 12.048], [1.296, 9.764, 16.48], [5.067, 6.098, 13.56], [5.189, 3.599, 8.073], [1.388, 2.01, 8.847], [5.562, 2.706, 5.693], [7.178, 4.335, 14.001], [8.28, 10.356, 7.422], [9.708, 0.513, 11.16], [6.818, 10.139, 8.106], [4.544, 0.043, 5.303], [0.732, 1.137, 11.55], [5.632, 4.524, 13.65], [8.21, 8.889, 11.68], [9.549, 9.135, 9.451], [5.759, 1.071, 5.856], [3.595, 9.379, 7.453], [5.473, 8.315, 14.857], [5.067, 2.358, 10.238], [9.48, 6.137, 7.076], [0.591, 1.8, 12.974], [8.721, 3.647, 7.427], [3.735, 7.748, 5.444], [1.574, 8.777, 9.68], [0.486, 8.895, 5.819], [0.964, 2.322, 10.395], [7.96, 10.079, 14.921], [1.92, 6.02, 6.624], [4.563, 8.34, 8.257], [5.994, 6.368, 10.693], [1.916, 9.595, 5.375], [8.05, 5.646, 9.098], [0.292, 7.362, 5.25], [2.712, 9.138, 10.766], [6.126, 2.852, 11.375], [8.717, 0.44, 5.951], [3.476, 9.358, 5.825], [0.119, 4.393, 5.668], [10.071, 3.192, 6.662], [9.087, 7.592, 12.286], [9.642, 1.796, 5.949], [0.574, 0.648, 8.45], [2.047, 0.113, 11.287], [0.134, 9.523, 15.311], [5.18, 3.93, 12.207], [8.234, 5.179, 7.563], [10.5, 6.209, 15.62], [5.866, 0.78, 7.452], [6.546, 5.873, 22.254], [1.361, 5.768, 18.113], [4.797, 6.987, 21.963], [4.98, 3.929, 16.556], [6.545, 4.5, 23.726], [4.942, 4.504, 19.722], [1.299, 3.21, 23.354], [9.98, 8.454, 19.144], [3.048, 4.501, 23.725], [0.887, 0.091, 17.895], [8.298, 8.46, 23.35], [3.058, 1.42, 17.897], [1.3, 9.715, 21.767], [2.6, 0.135, 16.186], [8.306, 4.873, 19.576], [10.142, 0.4, 20.153], [3.046, 5.873, 22.252], [3.047, 9.75, 23.726], [10.047, 0.627, 22.25], [10.047, 4.503, 23.727], [3.048, 2.06, 23.781], [6.548, 7.31, 23.779], [1.229, 9.448, 19.681], [1.299, 4.464, 21.77], [10.225, 6.86, 17.416], [10.102, 5.727, 20.184], [3.396, 6.723, 15.662], [4.387, 5.337, 17.978], [3.281, 2.863, 16.59], [8.296, 4.465, 21.771], [8.298, 3.209, 23.354], [8.274, 0.693, 18.209], [10.047, 2.062, 23.778], [3.046, 7.309, 23.777], [4.797, 1.738, 21.964], [10.047, 7.312, 23.778], [10.132, 2.363, 16.368], [9.72, 3.402, 19.289], [4.617, 8.25, 17.777], [8.296, 9.714, 21.766], [1.991, 5.318, 12.709], [8.645, 5.671, 17.784], [2.844, 8.194, 19.539], [8.693, 8.119, 16.497], [8.297, 6.989, 21.963], [3.033, 5.24, 20.17], [6.5, 5.79, 20.15], [6.439, 1.73, 18.527], [5.9, 5.845, 15.953], [6.745, 8.72, 19.096], [10.127, 1.807, 18.167], [6.547, 0.624, 22.254], [2.995, 0.277, 19.843], [4.543, 2.723, 18.813], [10.046, 9.753, 23.72], [1.298, 8.46, 23.35], [4.797, 9.711, 21.769], [1.299, 1.741, 21.963], [8.361, 9.691, 19.643], [1.165, 4.443, 19.624], [4.798, 4.462, 21.768], [6.548, 2.06, 23.78], [6.548, 9.751, 23.725], [4.798, 8.457, 23.352], [1.58, 2.604, 18.767], [8.297, 1.74, 21.962], [3.047, 0.624, 22.254], [3.14, 6.974, 17.761], [1.297, 6.99, 21.962], [4.776, 9.395, 19.452], [10.046, 5.875, 22.254], [4.798, 3.209, 23.352], [1.585, 7.153, 13.785], [1.494, 8.261, 17.121], [4.97, 0.324, 17.97], [8.16, 5.825, 15.397], [8.506, 1.964, 14.203], [8.822, 7.78, 13.927], [3.958, 5.874, 11.454], [0.683, 5.181, 10.693], [6.494, 2.692, 16.741], [1.751, 3.509, 14.595], [6.506, 0.469, 20.184], [4.577, 3.792, 14.635], [5.709, 9.49, 12.527], [6.862, 3.413, 19.491], [6.458, 9.113, 16.695], [8.463, 6.202, 11.654]]}, "structure_after_r2SCAN": {"cell_angstrom": [10.5, 10.5, 29.0], "elements": "O O Si O O O O O O Si Si Si Si O O Si O Si O O O Si Si O O Si O O Si O O O O Si O Si Si O O Si O O O O O O O O Si O O O Si O O O O Si Si Si Si O Si Si O O O O O Si O O Hf O O Hf O Hf Hf O O O Hf Hf O O Hf O Hf O Hf O O O Hf O Hf O O O O O Hf O O O O O O O O O O O O O O O O Hf O O Hf Hf O O O Hf O O Hf Hf O O O Hf O O Hf Hf O Hf Hf Hf Ca O O Ca Ba O Ca Ba O Ba O O Ba O Ca O", "tags": "1100100101001000111011101110101010011110011010010110010101100001001110102121212121212111222222121111122122221112111121111112112222112222122121221111111111111111", "positions_angstrom": [[0.055, 7.506, 11.95], [4.152, 8.851, 9.824], [0.344, 5.976, 6.146], [9.718, 9.804, 5.335], [3.194, 4.317, 9.776], [4.152, 6.838, 7.833], [7.251, 0.693, 5.219], [6.629, 1.548, 12.158], [0.529, 8.757, 7.454], [8.646, 9.923, 10.489], [0.458, 9.596, 8.826], [3.5, 6.407, 6.406], [4.824, 6.666, 14.966], [6.832, 5.11, 6.696], [0.654, 3.058, 7.878], [5.507, 4.121, 6.565], [7.242, 10.33, 9.71], [8.95, 8.827, 15.039], [7.254, 3.833, 10.74], [6.113, 8.684, 7.839], [2.976, 2.0, 8.572], [4.064, 3.124, 9.169], [7.264, 5.48, 10.528], [4.323, 5.068, 5.949], [3.041, 8.204, 12.019], [1.2, 9.582, 16.353], [4.957, 5.962, 13.46], [5.189, 3.599, 8.073], [1.392, 2.0, 8.835], [5.562, 2.706, 5.693], [7.083, 4.212, 13.886], [8.28, 10.356, 7.422], [9.695, 0.487, 11.162], [6.818, 10.139, 8.106], [4.544, 0.043, 5.303], [0.724, 1.115, 11.542], [5.535, 4.396, 13.534], [8.163, 8.841, 11.625], [9.545, 9.131, 9.438], [5.759, 1.071, 5.856], [3.595, 9.379, 7.453], [5.437, 8.131, 14.776], [5.039, 2.248, 10.151], [9.48, 6.137, 7.076], [0.562, 1.777, 12.963], [8.721, 3.647, 7.427], [3.735, 7.748, 5.444], [1.576, 8.769, 9.66], [0.486, 8.895, 5.819], [0.972, 2.296, 10.387], [7.86, 9.965, 14.813], [1.92, 6.02, 6.624], [4.563, 8.34, 8.257], [5.923, 6.289, 10.588], [1.916, 9.595, 5.375], [8.067, 5.631, 9.095], [0.292, 7.362, 5.25], [2.702, 9.117, 10.755], [6.096, 2.765, 11.275], [8.717, 0.44, 5.951], [3.476, 9.358, 5.825], [0.119, 4.393, 5.668], [10.071, 3.192, 6.662], [9.007, 7.52, 12.209], [9.642, 1.796, 5.949], [0.574, 0.648, 8.45], [2.034, 0.086, 11.289], [0.036, 9.384, 15.182], [5.124, 3.84, 12.073], [8.234, 5.179, 7.563], [10.373, 6.039, 15.481], [5.866, 0.78, 7.452], [6.406, 5.659, 22.093], [1.232, 5.556, 17.945], [4.658, 6.773, 21.802], [4.873, 3.708, 16.393], [6.405, 4.286, 23.565], [4.808, 4.299, 19.558], [1.159, 2.996, 23.193], [9.865, 8.268, 18.997], [2.908, 4.286, 23.564], [0.773, -0.082, 17.745], [8.158, 8.246, 23.189], [2.942, 1.228, 17.751], [1.16, 9.501, 21.606], [2.526, -0.088, 16.06], [8.171, 4.695, 19.407], [10.007, 0.204, 19.998], [2.906, 5.659, 22.09], [2.907, 9.536, 23.565], [9.908, 0.413, 22.089], [9.907, 4.289, 23.566], [2.908, 1.846, 23.619], [6.408, 7.095, 23.618], [1.109, 9.254, 19.529], [1.159, 4.25, 21.609], [10.107, 6.67, 17.282], [9.968, 5.544, 20.017], [3.283, 6.588, 15.538], [4.234, 5.103, 17.815], [3.171, 2.66, 16.441], [8.156, 4.251, 21.61], [8.158, 2.995, 23.192], [8.149, 0.494, 18.051], [9.908, 1.847, 23.617], [2.907, 7.095, 23.615], [4.658, 1.524, 21.802], [9.908, 7.098, 23.617], [10.016, 2.224, 16.256], [9.589, 3.225, 19.141], [4.513, 8.017, 17.673], [8.156, 9.5, 21.605], [1.9, 5.278, 12.592], [8.508, 5.498, 17.615], [2.706, 7.993, 19.405], [8.601, 7.995, 16.392], [8.157, 6.775, 21.801], [2.897, 5.071, 20.005], [6.356, 5.588, 19.992], [6.308, 1.522, 18.365], [5.77, 5.647, 15.838], [6.626, 8.524, 18.969], [10.003, 1.625, 18.035], [6.407, 0.41, 22.092], [2.866, 0.075, 19.696], [4.417, 2.495, 18.692], [9.907, 9.539, 23.558], [1.159, 8.246, 23.189], [4.657, 9.497, 21.608], [1.159, 1.527, 21.802], [8.242, 9.496, 19.488], [1.029, 4.248, 19.468], [4.658, 4.248, 21.607], [6.408, 1.845, 23.618], [6.408, 9.536, 23.564], [4.658, 8.243, 23.191], [1.452, 2.412, 18.623], [8.157, 1.526, 21.801], [2.907, 0.41, 22.093], [3.017, 6.769, 17.647], [1.157, 6.775, 21.8], [4.646, 9.194, 19.319], [9.907, 5.661, 22.093], [4.658, 2.994, 23.191], [1.517, 7.118, 13.657], [1.368, 8.076, 16.99], [4.848, 0.106, 17.826], [8.021, 5.733, 15.255], [8.442, 1.879, 14.121], [8.738, 7.673, 13.84], [3.89, 5.803, 11.361], [0.596, 5.142, 10.581], [6.333, 2.408, 16.547], [1.601, 3.55, 14.548], [6.375, 0.277, 20.028], [4.466, 3.633, 14.48], [5.666, 9.482, 12.534], [6.734, 3.248, 19.248], [6.346, 8.97, 16.607], [8.358, 6.127, 11.637]]}, "run_times": ["melt and quench of 2 cells with the learned potential PET-MAD, 64 runs (160 atoms): 1,966 to 6,242 s each on 4 vCPUs (AMD EPYC, Intel Xeon).", "r²SCAN relaxation, 128 runs (160 atoms): 118 to 1,112 s each on 16 vCPUs (AMD EPYC, Intel Xeon).", "HSE06 single point, 4 runs (160 atoms): 519 to 1,405 s each on 16 vCPUs (AMD EPYC, Intel Xeon)."]}